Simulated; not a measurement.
{"formula": "Au2AgSb", "space_group": "Pmc2_1", "property": "Mössbauer parameters", "of": {"nucleus": "121Sb"}, "method": {"name": "r²SCAN", "program": "dft", "known_error": "In our tests its isomer shifts missed 16 measured ones by 0.5 mm/s on average, and its quadrupole couplings missed 83 measured ones of various elements, three of them Sb's, by 10% in the median."}, "notes": ["The parameters are for atoms at rest. Velocities are for the γ ray of 37.13 keV. The coupling is eQVzz, for the ground level's tabulated quadrupole moment Q of −543 mb (Stone, IAEA, INDC(NDS)-0833, 2021).", "The isomer shift is against InSb, from the density at the nucleus by a straight line that is fitted to the measured shifts of 16 sites. In our tests that line put InSb itself at +0.47 mm/s, and not at zero. How well it ranks similar crystals hasn't been tested.", "Spin–orbit coupling is left out, which can move the gradients at and beside Au and Sb. In our tests it moved some heavy elements' by next to nothing, and Bi's in Bi₂Se₃ by over half."], "caution": "Some of these results are doubtful; see the notes after them.", "values": {"sites": {"Sb": {"isomer_shift_mm_per_s": -2.36, "quadrupole_coupling_mm_per_s": 1.35, "Vzz_1e21_V_per_m2": -3.08, "asymmetry": 0.65, "Vzz_axis": "along a"}}}, "structure": {"cell": {"a": 4.526, "b": 6.136, "c": 5.763}, "sites": [["Au", "2a", 0, 0.0351, 0], ["Au", "2b", 0.5, 0.3002, 0.008], ["Ag", "2a", 0, 0.4672, 0.2768], ["Sb", "2b", 0.5, 0.2281, 0.5204]], "relaxed_in": "r²SCAN", "starting_structure": "a calculated one from the Alexandria database"}, "ground_state": {"method": "r²SCAN", "program": "dft", "energy_above_hull_meV_per_atom": 101, "magnetic_order": "none"}, "notes_on_the_results": {"notes": ["At Sb, a coarser mesh of k-points changes the quadrupole coupling by 0.09 mm/s.", "By Löwdin's projections, Sb's valence shell holds 1.85 s and 3.58 p electrons, of which the p orbital along the axis of Vzz holds 1.22 electrons, and the two across it 1.18 each on average. These counts move charge from anions to cations, so they compare only between sites with like neighbours, and to about 0.03 electron. In our tests an imbalance of under 0.2 electron followed the gradient poorly. In a few test crystals an s electron was worth about −19 mm/s of shift, and a p electron +1."]}, "run_times": {"this_property": ["r²SCAN single point with electric field gradients, 2 runs (8 atoms): 14 s (1,120 k-points) and 20 s (2,464 k-points) on 16 vCPUs (AMD EPYC).", "r²SCAN single point (8 atoms, 588 k-points): 1.7 min on 4 vCPUs (Intel Xeon).", "Together these used 16 vCPU-minutes."]}}